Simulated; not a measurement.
{"material": "amorphous SiO₂/largely crystalline HfO₂ with an oxide layer of 75% Ga and 25% Ba", "family": "dipole layers between amorphous silica and largely crystalline hafnia", "design": {"dopant": "Ga", "codopant": "Ba", "share": 25}, "added_cations_1e14_per_cm2": {"Ba": 1.81, "Ga": 5.44}, "method": "Learned potentials made this structure. NEP89 quenched the two films, and PET-MAD relaxed them, and then, with every mass set to 25 u, melted the middle of the stack at 5000 K, held it at 3200 K for 4.5 ps, cooled it to 1400 K in 9 ps and then to 100 K, and relaxed it. r²SCAN at 500 eV (PAW, Γ point, dipole correction) then relaxed it for up to 12 steps, towards 0.12 eV/Å. Atoms tagged 0 stayed where the potentials put them, and those tagged 2 moved as one body. The undoped stacks' and crystalline oxides' values were calculated beforehand in the DFT code, with the same PAW files. A threshold shift is the vacuum step of a blank, which is the same stack with a layer of HfO₂, less this stack's.", "check_against_measurements": "This method missed its check: for six elements, differences between mean shifts were 0.32 V off, where 0.25 was allowed and predicting no change gives 0.44. That supports a large change's direction, and not its size. The other quantities are unchecked. No measured shift was compared for Ba. No measured shift was compared for Ga.", "limits": "There is no silicon channel, gate metal or fixed charge, and the layer was put at the interface by hand. The potentials have no explicit long-range electrostatics. PET-MAD's energies favour large dipoles more than r²SCAN's do, so it probably exaggerates differences between layers. The slab's free faces can set its gap. The melt's height is fixed by an assumed volume for each oxide, which the added thickness mostly repeats.", "note": "This is one small glass. Its step scatters from glass to glass by 0.6 to 1.2 V, depending on the layer, so only the mean of many is a prediction. A state's shares are as the DFT code divides it among the atoms, and another division would give other shares.", "zero_of_the_shifts": "The blank only adds HfO₂ to HfO₂, which should shift nothing, yet its vacuum step lies 0.26 ± 0.05 V from that of the stack with no layer, for an unknown cause. So the zero of these shifts is unsure by about that much, and those from the blank were mostly more negative than the measured ones.", "threshold_shift_of_all_cells_V": {"mean": -0.39, "standard_error": 0.079, "cells": 128, "mean_from_the_stack_with_no_layer": -0.126}, "r2SCAN": {"vacuum_step_hafnia_less_silica_eV": -1.918, "slab_gap_eV": 3.527, "highest_filled_state_shares": {"O": 0.95, "Si": 0.01, "Hf": 0.01, "Ga": 0.03, "Ba": 0.01}, "lowest_empty_state_shares": {"O": 0.41, "Si": 0.0, "Hf": 0.58, "Ga": 0.01, "Ba": 0.0}, "threshold_shift_V": 0.369, "largest_force_left_eV_per_angstrom": 0.086, "dopants": {"Ba": {"effective_coordination_number": 6.35, "oxygen_bond_angstrom": 2.795, "share_of_its_oxygens_on_Si": 0.64, "share_of_its_oxygens_on_Hf": 0.21}, "Ga": {"effective_coordination_number": 4.35, "oxygen_bond_angstrom": 1.897, "share_of_its_oxygens_on_Si": 0.33, "share_of_its_oxygens_on_Hf": 0.62}}, "Si_O_Si_bridges": 44, "oxygens_on_one_Si": 8, "O_O_bonds": 0}, "structure_from_the_learned_potentials": {"cell_angstrom": [10.5, 10.5, 29.0], "elements": "O O Si O O O O O O O Si O O O Si Si O O Si Si O O Si Si O O Si O Si Si O Si Si Si Si Si O Si Si O Si O Si O O O O O Si O O O O O O Si O O O O O O O Si O O Si O O O O O Hf O O Hf O O O O O Hf Hf Hf O Hf O O O O Hf O O O Hf O O Hf Hf O O O O O O O Hf O O O Hf Hf Hf O O O O O O O O Hf O O O Hf Hf Hf O Hf O Hf O O Hf O O O O Hf Hf Hf O O Ga Ga O O O Ga Ba Ba Ga Ga O O O O O O O Ga O", "tags": "0101110100101101000010010111110001110000000001010000111101111101111110002112122122111122222122111122112112122111211221212211211212222112112212211111111111111111111", "positions_angstrom": [[8.918, 8.432, 8.432], [3.177, 1.768, 11.3], [9.775, 1.052, 7.198], [7.956, 10.102, 10.264], [9.872, 8.241, 10.917], [5.657, 0.731, 11.09], [4.837, 8.443, 8.03], [9.428, 2.503, 13.538], [6.283, 1.078, 8.646], [0.777, 1.049, 6.611], [7.05, 7.509, 12.359], [5.702, 6.305, 5.601], [1.148, 9.706, 10.037], [4.913, 6.684, 10.02], [7.134, 6.383, 6.474], [0.983, 8.371, 11.126], [3.78, 4.45, 5.346], [2.109, 9.531, 5.486], [1.842, 8.138, 6.327], [5.511, 2.351, 8.0], [8.279, 7.246, 13.417], [2.535, 3.349, 7.3], [4.111, 5.93, 5.997], [7.813, 3.821, 10.441], [6.579, 3.515, 7.777], [1.287, 8.985, 12.563], [0.746, 0.799, 9.802], [3.817, 5.123, 11.651], [9.054, 6.552, 14.684], [8.563, 8.583, 10.012], [4.159, 5.885, 7.621], [8.142, 3.76, 7.499], [2.794, 3.078, 8.869], [1.789, 2.246, 12.058], [2.28, 5.15, 11.1], [8.518, 3.811, 13.393], [8.94, 2.442, 6.899], [2.239, 0.499, 6.184], [9.228, 8.556, 6.841], [8.087, 7.658, 6.072], [5.133, 6.892, 8.464], [8.111, 5.044, 6.474], [3.501, 2.99, 6.036], [4.367, 2.756, 9.069], [4.866, 2.257, 6.526], [0.529, 1.486, 11.271], [2.849, 6.98, 5.678], [6.297, 4.469, 10.47], [3.508, 9.333, 8.359], [3.264, 0.193, 7.465], [6.653, 6.576, 8.016], [2.259, 8.384, 7.896], [7.514, 7.596, 10.768], [1.634, 6.738, 11.018], [1.612, 3.908, 12.039], [4.081, 0.39, 11.153], [0.204, 7.961, 6.384], [2.295, 4.426, 9.636], [7.728, 2.196, 10.56], [6.03, 6.256, 12.398], [3.872, 10.144, 12.552], [1.825, 1.585, 13.535], [8.663, 4.085, 9.01], [6.926, 0.865, 10.125], [3.736, 9.917, 9.868], [8.509, 4.339, 11.813], [5.29, 5.566, 11.144], [1.857, 1.774, 9.138], [1.668, 7.806, 19.655], [9.102, 10.183, 6.589], [2.8, 1.732, 5.253], [9.939, 0.973, 8.818], [10.328, 7.936, 23.32], [0.031, 2.281, 18.008], [0.123, 10.293, 18.099], [6.828, 2.688, 23.323], [5.063, 10.284, 20.099], [1.581, 3.981, 23.694], [3.328, 1.212, 21.933], [4.802, 7.701, 19.502], [10.326, 9.187, 21.737], [3.328, 2.686, 23.32], [4.946, 1.114, 18.052], [6.886, 9.143, 19.604], [4.672, 6.75, 16.524], [8.56, 6.384, 18.336], [8.578, 1.542, 23.747], [3.328, 6.463, 21.935], [6.829, 6.462, 21.934], [8.577, 9.231, 23.695], [8.578, 5.35, 22.222], [8.583, 7.768, 19.841], [10.329, 6.465, 21.931], [1.577, 1.54, 23.745], [10.325, 8.945, 19.606], [6.872, 7.73, 18.051], [0.728, 10.162, 15.141], [10.275, 3.682, 19.555], [3.328, 7.937, 23.322], [5.078, 1.54, 23.746], [1.661, 10.34, 20.09], [3.235, 5.139, 18.178], [10.328, 1.214, 21.934], [3.521, 9.657, 14.795], [3.768, 9.849, 17.848], [5.079, 6.79, 23.747], [5.149, 6.148, 18.285], [6.827, 9.186, 21.738], [10.327, 3.938, 21.74], [8.384, 2.524, 19.283], [3.821, 8.508, 16.323], [8.794, 0.908, 17.833], [6.83, 7.935, 23.321], [1.492, 5.099, 20.038], [1.476, 2.625, 20.076], [5.074, 3.981, 23.695], [8.575, 3.982, 23.696], [2.053, 7.701, 16.867], [6.828, 1.213, 21.935], [6.876, 5.049, 18.138], [8.58, 6.79, 23.747], [5.078, 0.1, 22.222], [8.646, 10.28, 19.999], [3.027, 1.97, 18.227], [3.328, 3.937, 21.737], [3.239, 3.647, 19.609], [6.844, 3.733, 19.679], [1.577, 0.101, 22.219], [8.611, 5.058, 20.056], [5.078, 5.351, 22.222], [5.077, 9.231, 23.695], [8.577, 0.102, 22.222], [6.828, 3.936, 21.739], [6.83, 0.115, 18.189], [3.355, 9.046, 19.699], [1.576, 9.231, 23.693], [8.391, 1.884, 16.225], [10.29, 5.093, 18.013], [3.328, 9.185, 21.737], [10.328, 2.686, 23.323], [1.458, 6.341, 18.276], [1.577, 5.351, 22.222], [1.577, 6.79, 23.747], [10.395, 7.344, 15.029], [7.301, 8.428, 16.311], [0.087, 8.784, 16.192], [7.077, 3.606, 14.088], [8.765, 9.535, 16.471], [5.05, 4.996, 20.108], [5.315, 9.928, 13.876], [8.975, 0.002, 13.352], [0.451, 2.888, 15.448], [1.397, 1.207, 18.779], [6.804, 2.159, 15.197], [5.191, 2.58, 19.441], [6.546, 0.766, 14.06], [6.436, 8.898, 12.804], [9.328, 4.989, 14.298], [10.213, 7.639, 17.932], [8.12, 6.711, 16.063], [5.514, 2.073, 16.516], [2.069, 10.176, 13.77], [5.771, 9.038, 15.624]]}, "structure_after_r2SCAN": {"cell_angstrom": [10.5, 10.5, 29.0], "elements": "O O Si O O O O O O O Si O O O Si Si O O Si Si O O Si Si O O Si O Si Si O Si Si Si Si Si O Si Si O Si O Si O O O O O Si O O O O O O Si O O O O O O O Si O O Si O O O O O Hf O O Hf O O O O O Hf Hf Hf O Hf O O O O Hf O O O Hf O O Hf Hf O O O O O O O Hf O O O Hf Hf Hf O O O O O O O O Hf O O O Hf Hf Hf O Hf O Hf O O Hf O O O O Hf Hf Hf O O Ga Ga O O O Ga Ba Ba Ga Ga O O O O O O O Ga O", "tags": "0101110100101101000010010111110001110000000001010000111101111101111110002112122122111122222122111122112112122111211221212211211212222112112212211111111111111111111", "positions_angstrom": [[8.918, 8.432, 8.432], [3.182, 1.781, 11.278], [9.775, 1.052, 7.198], [7.934, 10.087, 10.257], [9.859, 8.279, 10.928], [5.652, 0.754, 11.082], [4.837, 8.443, 8.03], [9.469, 2.458, 13.43], [6.283, 1.078, 8.646], [0.777, 1.049, 6.611], [7.06, 7.477, 12.3], [5.702, 6.305, 5.601], [1.151, 9.692, 9.998], [4.907, 6.679, 10.02], [7.134, 6.383, 6.474], [0.979, 8.365, 11.098], [3.78, 4.45, 5.346], [2.109, 9.531, 5.486], [1.842, 8.138, 6.327], [5.511, 2.351, 8.0], [8.296, 7.206, 13.347], [2.535, 3.349, 7.3], [4.111, 5.93, 5.997], [7.805, 3.817, 10.418], [6.579, 3.515, 7.777], [1.32, 8.976, 12.522], [0.755, 0.786, 9.78], [3.796, 5.119, 11.646], [9.138, 6.494, 14.552], [8.554, 8.576, 10.0], [4.159, 5.885, 7.621], [8.142, 3.76, 7.499], [2.794, 3.078, 8.869], [1.787, 2.237, 12.028], [2.26, 5.146, 11.087], [8.578, 3.777, 13.311], [8.94, 2.442, 6.899], [2.239, 0.499, 6.184], [9.228, 8.556, 6.841], [8.087, 7.658, 6.072], [5.133, 6.892, 8.464], [8.111, 5.044, 6.474], [3.501, 2.99, 6.036], [4.367, 2.756, 9.069], [4.866, 2.257, 6.526], [0.54, 1.453, 11.258], [2.849, 6.98, 5.678], [6.282, 4.45, 10.465], [3.508, 9.333, 8.359], [3.264, 0.193, 7.465], [6.653, 6.576, 8.016], [2.259, 8.384, 7.896], [7.528, 7.543, 10.715], [1.61, 6.726, 10.997], [1.597, 3.894, 12.015], [4.082, 0.405, 11.121], [0.204, 7.961, 6.384], [2.296, 4.429, 9.624], [7.729, 2.193, 10.548], [6.019, 6.245, 12.383], [3.875, 10.127, 12.501], [1.86, 1.573, 13.5], [8.663, 4.085, 9.01], [6.924, 0.866, 10.12], [3.732, 9.925, 9.856], [8.531, 4.346, 11.762], [5.275, 5.549, 11.134], [1.862, 1.771, 9.13], [1.741, 7.607, 19.484], [9.102, 10.183, 6.589], [2.8, 1.732, 5.253], [9.939, 0.973, 8.818], [10.401, 7.716, 23.125], [0.087, 2.072, 17.844], [0.22, 10.074, 17.887], [6.901, 2.468, 23.128], [5.127, 10.083, 19.919], [1.654, 3.761, 23.5], [3.401, 0.993, 21.738], [4.857, 7.49, 19.329], [10.399, 8.968, 21.542], [3.401, 2.467, 23.126], [5.013, 0.936, 17.859], [6.952, 8.968, 19.415], [4.772, 6.582, 16.336], [8.633, 6.2, 18.144], [8.651, 1.322, 23.552], [3.401, 6.244, 21.74], [6.902, 6.243, 21.74], [8.649, 9.011, 23.5], [8.651, 5.131, 22.027], [8.652, 7.573, 19.653], [10.402, 6.245, 21.736], [1.65, 1.32, 23.55], [10.396, 8.742, 19.42], [6.924, 7.561, 17.883], [0.751, 10.127, 15.053], [10.339, 3.484, 19.366], [3.401, 7.717, 23.127], [5.15, 1.321, 23.551], [1.732, 10.146, 19.898], [3.303, 4.954, 17.993], [10.4, 0.994, 21.739], [3.559, 9.66, 14.755], [3.858, 9.641, 17.672], [5.152, 6.571, 23.552], [5.219, 5.962, 18.085], [6.9, 8.966, 21.543], [10.4, 3.718, 21.545], [8.445, 2.338, 19.104], [3.89, 8.335, 16.131], [8.857, 0.725, 17.637], [6.902, 7.716, 23.127], [1.558, 4.894, 19.847], [1.543, 2.426, 19.885], [5.147, 3.762, 23.5], [8.647, 3.763, 23.502], [2.154, 7.51, 16.714], [6.901, 0.994, 21.74], [6.95, 4.872, 17.948], [8.653, 6.57, 23.552], [5.151, -0.12, 22.027], [8.732, 10.083, 19.796], [3.094, 1.779, 18.046], [3.401, 3.717, 21.542], [3.308, 3.446, 19.416], [6.91, 3.544, 19.48], [1.65, -0.119, 22.024], [8.681, 4.86, 19.866], [5.151, 5.131, 22.027], [5.15, 9.011, 23.5], [8.649, -0.118, 22.027], [6.9, 3.716, 21.544], [6.886, -0.045, 18.021], [3.428, 8.842, 19.508], [1.649, 9.012, 23.498], [8.441, 1.757, 16.077], [10.371, 4.898, 17.819], [3.401, 8.966, 21.542], [10.401, 2.467, 23.128], [1.536, 6.153, 18.099], [1.65, 5.131, 22.027], [1.65, 6.571, 23.552], [10.466, 7.316, 14.875], [7.343, 8.273, 16.156], [0.146, 8.724, 16.082], [7.149, 3.606, 14.038], [8.796, 9.391, 16.344], [5.121, 4.796, 19.912], [5.342, 9.905, 13.782], [9.015, -0.052, 13.271], [0.502, 2.84, 15.345], [1.47, 1.006, 18.582], [6.856, 2.123, 15.084], [5.257, 2.381, 19.266], [6.57, 0.736, 13.961], [6.468, 8.886, 12.704], [9.437, 4.941, 14.176], [10.292, 7.447, 17.758], [8.218, 6.578, 15.939], [5.577, 2.004, 16.402], [2.111, 10.166, 13.717], [5.831, 8.902, 15.456]]}, "run_times": ["melt and quench of 2 cells with the learned potential PET-MAD, 64 runs (163 atoms): 2,168 to 7,586 s each on 4 vCPUs (AMD EPYC, Intel Xeon).", "r²SCAN relaxation, 128 runs (163 atoms): 116 to 710 s each on 16 vCPUs (AMD EPYC, Intel Xeon).", "HSE06 single point, 4 runs (163 atoms): 454 to 679 s each on 16 vCPUs (AMD EPYC)."]}